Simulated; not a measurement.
{"formula": "La2TiO5", "space_group": "Pnma", "property": "dielectric response", "method": {"name": "r²SCAN perturbation theory, at 0 K", "program": "dft", "known_error": "In our tests against measurements, in r²SCAN, electronic permittivities under 5, in transition metals' compounds, were typically 10% off (4 crystals), and static ones from 20 to 40 were 16% off (20, mostly measured at room temperature)."}, "notes": ["The indices and the reflectance, at normal incidence, hold well below the gap and above the vibrations, and the polarisability is by Clausius and Mossotti's relation. A single permittivity is a mean over directions, and the single index and the reflectance follow from the mean electronic permittivity. The principal indices are listed lowest first, and the birefringence is their spread.", "Tensors have x along a and y in the plane of a and b, and a Born tensor is that of the atom at its site's listed position, with a row for each direction of the field. An element's sites are numbered in the structure's order.", "The listed frequencies are harmonic, at Γ and transverse, with each degenerate set given once. Stability away from Γ wasn't calculated.", "The remaining notes are on the crystal's structure and ground state.", "In a wide-gap oxide of Ti, V, Nb, Ta, Mo or W, the gap in r²SCAN is typically 0 to 15% below the measured edge of absorption, by our tests."], "values": {"static_permittivity": 34.4, "electronic_permittivity": 4.24, "ionic_permittivity": 30.1, "refractive_index": 2.06, "principal_refractive_indices": [2.036, 2.048, 2.094], "birefringence": 0.058, "reflectance_below_the_gap": 0.12, "electronic_polarisability_Å3_per_formula_unit": 15.4, "static_permittivity_tensor": [[14.7, 0, 0], [0, 72.2, 0], [0, 0, 16.2]], "electronic_permittivity_tensor": [[4.15, 0, 0], [0, 4.38, 0], [0, 0, 4.19]], "born_charges_e": [{"site": "La1", "mean": 4.29, "tensor": [[4.62, 0, -0.27], [0, 4.17, 0], [-0.5, 0, 4.07]]}, {"site": "La2", "mean": 3.99, "tensor": [[3.98, 0, 0.31], [0, 4.17, 0], [-0.05, 0, 3.81]]}, {"site": "Ti", "mean": 4.52, "tensor": [[3.57, 0, 0.24], [0, 5.35, 0], [0.49, 0, 4.62]]}, {"site": "O1", "mean": -2.33, "tensor": [[-3.74, 0, -0.83], [0, -1.9, 0], [-1.02, 0, -1.33]]}, {"site": "O2", "mean": -2.64, "tensor": [[-1.82, 0, -0.08], [0, -2.33, 0], [-0.11, 0, -3.77]]}, {"site": "O3", "mean": -2.56, "tensor": [[-1.59, 0, 0.01], [0, -4.28, 0], [0.15, 0, -1.81]]}, {"site": "O4", "mean": -2.65, "tensor": [[-2.42, 0, 0.38], [0, -2.65, 0], [0.36, 0, -2.89]]}, {"site": "O5", "mean": -2.62, "tensor": [[-2.6, 0, -0.13], [0, -2.55, 0], [-0.45, 0, -2.71]]}], "infrared_active_frequencies_cm-1": [77, 79, 91, 101, 111, 114, 129, 156, 168, 176, 195, 207, 224, 238, 239, 255, 255, 273, 288, 317, 326, 342, 355, 377, 416, 416, 440, 447, 473, 497, 509, 547, 602, 669, 693, 793, 827], "permittivity_that_each_adds": [16.2, 0.01, 0.05, 0.0, 0.32, 0.72, 0.15, 0.01, 1.31, 0.84, 0.11, 0.98, 0.51, 0.05, 4.97, 0.52, 0.73, 0.02, 0.6, 0.0, 0.12, 0.01, 0.29, 0.27, 0.04, 0.05, 0.13, 0.01, 0.05, 0.01, 0.01, 0.59, 0.28, 0.0, 0.01, 0.12, 0.01], "other_optical_frequencies_cm-1": [47, 50, 56, 61, 68, 76, 84, 94, 99, 103, 113, 114, 120, 128, 138, 147, 151, 183, 196, 200, 208, 214, 226, 235, 241, 249, 252, 258, 262, 297, 302, 322, 325, 330, 334, 335, 342, 343, 394, 394, 413, 416, 417, 430, 438, 464, 474, 510, 516, 518, 545, 636, 653, 682, 771, 811], "highest_polar_longitudinal_frequency_cm-1": 849}, "structure": {"cell": {"a": 11.037, "b": 3.929, "c": 11.432}, "sites": [["La", "4c", 0.096, 0.25, 0.2157], ["La", "4c", 0.1364, 0.25, 0.5607], ["Ti", "4c", 0.1934, 0.25, 0.8722], ["O", "4c", 0.0384, 0.25, 0.83], ["O", "4c", 0.2264, 0.25, 0.0337], ["O", "4c", 0.2618, 0.25, 0.3758], ["O", "4c", 0.281, 0.25, 0.7298], ["O", "4c", 0.4915, 0.25, 0.102]], "relaxed_in": "r²SCAN", "starting_structure": "a measured one from the Crystallography Open Database"}, "ground_state": {"method": "r²SCAN", "program": "dft", "energy_above_hull_meV_per_atom": 0, "magnetic_order": "none"}, "notes_on_the_results": {"notes": ["Of the 30.1 that the ions add to the mean permittivity, 16.2 comes from the vibration at 77 cm⁻¹ (kinetic energy 82% Ti and 11% La) and 4.97 from that at 239 cm⁻¹ (79% O and 21% La). The polar vibrations' mean frequency, weighted by what each adds and taken over inverse squares, is 100 cm⁻¹.", "The lowest optical vibration's kinetic energy is 63% Ti, 24% La and 13% O, and the highest one's 76% O and 24% Ti.", "The structure's symmetry forbids piezoelectricity."]}, "run_times": {"this_property": ["r²SCAN DFPT Γ-point phonons, permittivity and Born charges with their ground state (32 atoms, 20 k-points, 80-point k-mesh for the field's response in a reduced basis): 9.1 min on 16 vCPUs (AMD EPYC)."]}}